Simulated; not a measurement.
{"series": "Crystals in F-43m with 4 Cu, 1 Mg and 1 X in the primitive cell: Hall coefficients", "what_changes": "the element X, and at times its site or the structure's type", "about": "These values are gathered from the members' own records, and the series may have further members that aren't given here. A pair of members is compared in the methods that have both. The methods disagree on it if two put it in opposite orders, each by more than any stated margin, and it's otherwise too close to tell if one is within that margin. Signs are counted likewise. A percentage is null where the mean size is within the margin. Agreement between methods doesn't show that they're right.", "quantities": [{"quantity": "the mean weak-field Hall coefficient at 295 K, for equal mean free paths, in 1e-10 m³/C", "methods_and_checks": ["Plane-wave PAW DFT, on perfect crystals at zero pressure, some of which may really be disordered, or stable only at another pressure or temperature. The main method is r²SCAN. Every method takes the main one's 0 K lattice. The transport is semiclassical, and the scattering isn't calculated: all states are assumed to have equal paths. The mean is a third of the Hall tensor's trace, and is negative for electrons. Our Hall coefficients missed their lab check, which was fixed beforehand for equal paths. In 15 nonmagnetic compounds at room temperature, two of them silicides and none an aluminide, the main method's differed from the measured ones by a median 59%, with one sign wrong, and 5 of 14 elements' signs were wrong too. For equal times the compounds' differed by 57%, with no sign wrong. With the phonons' own scattering they differed by 39%, with no sign wrong, in the 14 that gave a value. Most of the measurements are of films or were read off figures, and three doubtful ones were left out. Other studies of three of our worst misses, which we looked for only afterwards, differ from those used by up to tenfold and lie nearer to ours, so these figures may overstate our errors up to twofold."], "members": [{"member": "YMgCu4 (F-43m)", "r²SCAN": -0.773, "PBEsol": -0.867, "LAK": -0.544, "HSE06": -1.24, "r²SCAN with spin–orbit coupling": -0.769}, {"member": "MgCu4In (F-43m)", "note": "The mean Hall coefficient's sign depends on the scattering: r²SCAN's for equal paths is the opposite of that for equal times, and so may be wrong.", "r²SCAN": 0.732, "PBEsol": 0.581, "LAK": 0.793, "HSE06": 0.812, "r²SCAN with spin–orbit coupling": 0.725}, {"member": "MgCu4Sn (F-43m)", "note": "The mean Hall coefficient's sign depends on the scattering: r²SCAN's for equal paths is the opposite of that for equal times, and so may be wrong. In r²SCAN its bands' parts of the mean Hall coefficient for equal paths nearly cancel, so unequal scattering could change even its sign.", "r²SCAN": 3.72, "PBEsol": 3.67, "LAK": 3.48, "HSE06": 4.09, "r²SCAN with spin–orbit coupling": 3.75}], "agreement": {"margin": 0.05, "all methods": {"on_each_member's_sign": {"agree": 3, "disagree": 0}, "on_each_pair's_order": {"agree": 3, "disagree": 0}}, "PBEsol against r²SCAN": {"on_each_member's_sign": {"agree": 3, "disagree": 0}, "on_each_pair's_order": {"agree": 3, "disagree": 0}, "mean_difference": -0.0983, "mean_absolute_difference_as_percent_of_the_mean_size": 5.6, "mean_absolute_difference_in_changes_between_members_as_percent_of_their_mean_size": 2.2}, "LAK against r²SCAN": {"on_each_member's_sign": {"agree": 3, "disagree": 0}, "on_each_pair's_order": {"agree": 3, "disagree": 0}, "mean_difference": 0.0167, "mean_absolute_difference_as_percent_of_the_mean_size": 10.1, "mean_absolute_difference_in_changes_between_members_as_percent_of_their_mean_size": 10.4}, "HSE06 against r²SCAN": {"on_each_member's_sign": {"agree": 3, "disagree": 0}, "on_each_pair's_order": {"agree": 3, "disagree": 0}, "mean_difference": -0.00567, "mean_absolute_difference_as_percent_of_the_mean_size": 17.6, "mean_absolute_difference_in_changes_between_members_as_percent_of_their_mean_size": 18.6}, "r²SCAN with spin–orbit coupling against r²SCAN": {"on_each_member's_sign": {"agree": 3, "disagree": 0}, "on_each_pair's_order": {"agree": 3, "disagree": 0}, "mean_difference": 0.009, "mean_absolute_difference_as_percent_of_the_mean_size": 0.8, "mean_absolute_difference_in_changes_between_members_as_percent_of_their_mean_size": 0.8}}}, {"quantity": "the mean weak-field Hall coefficient at 295 K, for equal relaxation times, in 1e-10 m³/C", "methods_and_checks": ["Plane-wave PAW DFT, on perfect crystals at zero pressure, some of which may really be disordered, or stable only at another pressure or temperature. The main method is r²SCAN. Every method takes the main one's 0 K lattice. The transport is semiclassical, and the scattering isn't calculated: all states are assumed to have equal times. The mean is a third of the Hall tensor's trace, and is negative for electrons. Our Hall coefficients missed their lab check, which was fixed beforehand for equal paths. In 15 nonmagnetic compounds at room temperature, two of them silicides and none an aluminide, the main method's differed from the measured ones by a median 59%, with one sign wrong, and 5 of 14 elements' signs were wrong too. For equal times the compounds' differed by 57%, with no sign wrong. With the phonons' own scattering they differed by 39%, with no sign wrong, in the 14 that gave a value. Most of the measurements are of films or were read off figures, and three doubtful ones were left out. Other studies of three of our worst misses, which we looked for only afterwards, differ from those used by up to tenfold and lie nearer to ours, so these figures may overstate our errors up to twofold."], "members": [{"member": "YMgCu4 (F-43m)", "r²SCAN": -1.08, "PBEsol": -1.62, "LAK": -0.765, "HSE06": -1.37, "r²SCAN with spin–orbit coupling": -1.07}, {"member": "MgCu4In (F-43m)", "note": "The mean Hall coefficient's sign depends on the scattering: r²SCAN's for equal paths is the opposite of that for equal times, and so may be wrong.", "r²SCAN": -0.292, "PBEsol": -0.43, "LAK": -0.302, "HSE06": -0.141, "r²SCAN with spin–orbit coupling": -0.262}, {"member": "MgCu4Sn (F-43m)", "note": "The mean Hall coefficient's sign depends on the scattering: r²SCAN's for equal paths is the opposite of that for equal times, and so may be wrong. In r²SCAN its bands' parts of the mean Hall coefficient for equal paths nearly cancel, so unequal scattering could change even its sign.", "r²SCAN": -2.46, "PBEsol": -2.24, "LAK": -2.71, "HSE06": -2.74, "r²SCAN with spin–orbit coupling": -2.48}], "agreement": {"margin": 0.05, "all methods": {"on_each_member's_sign": {"agree": 3, "disagree": 0}, "on_each_pair's_order": {"agree": 3, "disagree": 0}}, "PBEsol against r²SCAN": {"on_each_member's_sign": {"agree": 3, "disagree": 0}, "on_each_pair's_order": {"agree": 3, "disagree": 0}, "mean_difference": -0.153, "mean_absolute_difference_as_percent_of_the_mean_size": 23.4, "mean_absolute_difference_in_changes_between_members_as_percent_of_their_mean_size": 35.1}, "LAK against r²SCAN": {"on_each_member's_sign": {"agree": 3, "disagree": 0}, "on_each_pair's_order": {"agree": 3, "disagree": 0}, "mean_difference": 0.0183, "mean_absolute_difference_as_percent_of_the_mean_size": 15.0, "mean_absolute_difference_in_changes_between_members_as_percent_of_their_mean_size": 26.1}, "HSE06 against r²SCAN": {"on_each_member's_sign": {"agree": 3, "disagree": 0}, "on_each_pair's_order": {"agree": 3, "disagree": 0}, "mean_difference": -0.14, "mean_absolute_difference_as_percent_of_the_mean_size": 18.8, "mean_absolute_difference_in_changes_between_members_as_percent_of_their_mean_size": 20.3}, "r²SCAN with spin–orbit coupling against r²SCAN": {"on_each_member's_sign": {"agree": 3, "disagree": 0}, "on_each_pair's_order": {"agree": 3, "disagree": 0}, "mean_difference": 0.00667, "mean_absolute_difference_as_percent_of_the_mean_size": 1.6, "mean_absolute_difference_in_changes_between_members_as_percent_of_their_mean_size": 2.3}}}, {"quantity": "the transverse magnetoresistance at 295 K, in 10 T and for a path of 10 nm, in %", "methods_and_checks": ["Plane-wave PAW DFT, on perfect crystals at zero pressure, some of which may really be disordered, or stable only at another pressure or temperature. The main method is r²SCAN. Every method takes the main one's 0 K lattice. The transport is semiclassical, and the scattering isn't calculated: all states are assumed to have equal paths. It's a mean over three axes at right angles, and has no lab check."], "members": [{"member": "YMgCu4 (F-43m)", "r²SCAN": 0.93, "PBEsol": 0.94, "LAK": 0.87, "HSE06": 0.96, "r²SCAN with spin–orbit coupling": 0.92}, {"member": "MgCu4In (F-43m)", "r²SCAN": 1.6, "PBEsol": 1.6, "LAK": 1.6, "HSE06": 2.0, "r²SCAN with spin–orbit coupling": 1.6}, {"member": "MgCu4Sn (F-43m)", "r²SCAN": 1.2, "PBEsol": 1.3, "LAK": 1.2, "HSE06": 1.3, "r²SCAN with spin–orbit coupling": 1.3}], "agreement": {"margin": 0.01, "all methods": {"on_each_member's_sign": {"agree": 3, "disagree": 0}, "on_each_pair's_order": {"agree": 3, "disagree": 0}}, "PBEsol against r²SCAN": {"on_each_member's_sign": {"agree": 3, "disagree": 0}, "on_each_pair's_order": {"agree": 3, "disagree": 0}, "mean_difference": 0.0367, "mean_absolute_difference_as_percent_of_the_mean_size": 2.9, "mean_absolute_difference_in_changes_between_members_as_percent_of_their_mean_size": 14.9}, "LAK against r²SCAN": {"on_each_member's_sign": {"agree": 3, "disagree": 0}, "on_each_pair's_order": {"agree": 3, "disagree": 0}, "mean_difference": -0.02, "mean_absolute_difference_as_percent_of_the_mean_size": 1.6, "mean_absolute_difference_in_changes_between_members_as_percent_of_their_mean_size": 9.0}, "HSE06 against r²SCAN": {"on_each_member's_sign": {"agree": 3, "disagree": 0}, "on_each_pair's_order": {"agree": 3, "disagree": 0}, "mean_difference": 0.177, "mean_absolute_difference_as_percent_of_the_mean_size": 14.2, "mean_absolute_difference_in_changes_between_members_as_percent_of_their_mean_size": 55.2}, "r²SCAN with spin–orbit coupling against r²SCAN": {"on_each_member's_sign": {"agree": 3, "disagree": 0}, "on_each_pair's_order": {"agree": 3, "disagree": 0}, "mean_difference": 0.03, "mean_absolute_difference_as_percent_of_the_mean_size": 2.9, "mean_absolute_difference_in_changes_between_members_as_percent_of_their_mean_size": 16.4}}}]}